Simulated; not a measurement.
{"formula": "Ba2SiO2S2", "space_group": "P2_1/m", "property": "Bader charges", "method": {"name": "r²SCAN, with Bader's analysis of the density", "program": "our DFT code", "known_error": "In our tests on over 100 crystals, our DFT code's and VASP's mean charges of an element differed by 0.01 e in the median, and by about 0.3 e at most, in perchlorates, where our DFT code's match a calculation with all the electrons."}, "notes": ["A Bader charge is not an oxidation state: in a salt it's usually smaller, and in an alloy it also counts how the atoms share the space.", "Our own script averages the atoms' charges, and gives any maximum of the density on a bond between two like atoms of a non-metal or metalloid to those atoms.", "The remaining notes are on the crystal's structure and ground state.", "The gap in r²SCAN is typically 20 to 30% too narrow, by our tests."], "values": {"mean_charges_e": {"Ba": 1.56, "Si": 3.03, "O": -1.61, "S": -1.47}, "mean_basin_volumes_Å3": {"Ba": 25.2, "Si": 4.0, "O": 17.2, "S": 33.0}}, "structure": {"cell": {"a": 6.563, "b": 6.146, "c": 8.085, "beta": 108.3}, "sites": [["Ba", "2e", 0.1901, 0.25, 0.0265], ["Ba", "2e", 0.2257, 0.25, 0.5549], ["Si", "2e", 0.7896, 0.25, 0.2068], ["O", "4f", 0.0596, 0.5337, 0.7473], ["S", "2e", 0.5921, 0.25, 0.3718], ["S", "2e", 0.6354, 0.25, 0.9317]], "relaxed_in": "r²SCAN", "starting_structure": "a calculated one from the Open Quantum Materials Database"}, "ground_state": {"method": "r²SCAN", "program": "our DFT code", "energy_above_hull_meV_per_atom": 110, "magnetic_order": "none"}, "run_times": {"this_property": ["Our DFT code, r²SCAN single point with Bader charges (14 atoms, 120 k-points): 29 s on 4 vCPUs (AMD EPYC)."]}}